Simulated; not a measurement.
{"material": "amorphous SiO₂/largely crystalline HfO₂ with an oxide layer of 75% Yb and 25% Mg", "family": "dipole layers between amorphous silica and largely crystalline hafnia", "design": {"dopant": "Mg", "codopant": "Yb", "share": 75}, "added_cations_1e14_per_cm2": {"Mg": 1.81, "Yb": 5.44}, "method": "Learned potentials made this structure. NEP89 quenched the two films, and PET-MAD relaxed them, and then, with every mass set to 25 u, melted the middle of the stack at 5000 K, held it at 3200 K for 4.5 ps, cooled it to 1400 K in 9 ps and then to 100 K, and relaxed it. r²SCAN in VASP at 420 eV (PAW, Γ point, dipole correction) then relaxed it for up to 12 steps, towards 0.12 eV/Å. Atoms tagged 0 stayed where the potentials put them, and those tagged 2 moved as one body. A threshold shift is the vacuum step of a blank, which is the same stack with a layer of HfO₂, less this stack's. The learned potential is poor for open 4f shells, so it melted Lu in place of Yb, and only the DFT relaxation tells the two apart. There Yb is trivalent, with its 4f electrons held in the core, so their levels are left out of the gap. Our DFT code has no PAW file of Eu, Gd or Yb with 4f in the core, so VASP calculated these cells. The undoped ones are our DFT code's.", "check_against_measurements": "This method missed its check: for six elements, differences between mean shifts were 0.32 V off, where 0.25 was allowed and predicting no change gives 0.44. That supports a large change's direction, and not its size. The other quantities are unchecked. No measured shift was compared for Yb.", "limits": "There is no silicon channel, gate metal or fixed charge, and the layer was put at the interface by hand. The potentials have no explicit long-range electrostatics. PET-MAD's energies favour large dipoles more than r²SCAN's do, so it probably exaggerates differences between layers. The slab's free faces can set its gap. The melt's height is fixed by an assumed volume for each oxide, which the added thickness mostly repeats.", "note": "This is one small glass. Its step scatters from glass to glass by 0.6 to 1.2 V, depending on the layer, so only the mean of many is a prediction. A state's shares are of its weight inside VASP's PAW spheres, and another division would give other shares.", "zero_of_the_shifts": "The blank only adds HfO₂ to HfO₂, which should shift nothing, yet its vacuum step lies 0.26 ± 0.05 V from that of the stack with no layer, for an unknown cause. So the zero of these shifts is unsure by about that much, and those from the blank were mostly more negative than the measured ones.", "threshold_shift_of_all_cells_V": {"mean": -0.277, "standard_error": 0.067, "cells": 126, "mean_from_the_stack_with_no_layer": -0.003}, "r2SCAN": {"vacuum_step_hafnia_less_silica_eV": -1.662, "slab_gap_eV": 3.606, "highest_filled_state_shares": {"Si": 0.01, "O": 0.97, "Hf": 0.01, "Yb": 0.0, "Mg": 0.0}, "lowest_empty_state_shares": {"Si": 0.0, "O": 0.15, "Hf": 0.85, "Yb": 0.0, "Mg": 0.0}, "threshold_shift_V": -0.255, "largest_force_left_eV_per_angstrom": 0.12, "dopants": {"Mg": {"effective_coordination_number": 4.14, "oxygen_bond_angstrom": 2.022, "share_of_its_oxygens_on_Si": 0.89, "share_of_its_oxygens_on_Hf": 0.22}, "Yb": {"effective_coordination_number": 5.21, "oxygen_bond_angstrom": 2.203, "share_of_its_oxygens_on_Si": 0.31, "share_of_its_oxygens_on_Hf": 0.85}}, "Si_O_Si_bridges": 40, "oxygens_on_one_Si": 15, "O_O_bonds": 0}, "structure_from_the_learned_potentials": {"cell_angstrom": [10.5, 10.5, 28.0], "elements": "Si Si O O Si O Si O O O O O Si O O O Si O O O O Si O O Si O O O O O Si O O O O O O Si O O Si O O O Si O O O O O O Si O Si O O O Si O Si Si O Si Si Si Si Si O Si O Si O O O O Hf O Hf O O Hf O O Hf Hf Hf O Hf Hf O Hf O O O O O O O O Hf Hf O O O Hf Hf O Hf O O O O O Hf O O Hf Hf O O O Hf O O O O O Hf O O O Hf Hf O O O O Hf Hf Hf O O O O Yb O O Yb Yb Yb O O Mg O O Yb O O Mg O Yb O O", "tags": "1110110010101001010011110011100110001110111001110010000001111010000001102221222211111211211112222121222122122211211222111121112111222122112121211111111111111111111", "positions_angstrom": [[10.298, 8.174, 11.067], [2.306, 3.766, 13.911], [9.671, 7.415, 9.733], [8.092, 8.083, 7.486], [0.331, 3.156, 8.736], [10.317, 9.748, 10.599], [3.524, 4.917, 7.511], [3.116, 3.634, 6.567], [1.95, 8.3, 8.916], [4.098, 6.416, 5.019], [1.965, 0.4, 9.845], [0.769, 2.7, 5.59], [0.672, 0.618, 10.766], [2.774, 8.664, 5.989], [2.64, 6.227, 7.152], [7.644, 1.708, 9.523], [5.498, 5.743, 5.652], [0.674, 4.628, 9.17], [1.29, 6.825, 5.064], [4.812, 10.078, 5.583], [4.802, 0.759, 12.01], [4.585, 2.299, 12.532], [2.174, 5.118, 13.013], [8.454, 4.031, 10.522], [6.309, 0.128, 5.778], [5.06, 5.32, 7.158], [6.243, 4.429, 15.864], [6.287, 7.559, 15.855], [3.553, 4.416, 9.041], [6.863, 2.955, 7.221], [2.055, 2.389, 6.546], [5.114, 2.114, 8.887], [3.256, 7.004, 14.933], [10.346, 6.828, 7.405], [1.585, 2.335, 8.105], [8.13, 5.674, 8.499], [9.41, 8.046, 12.358], [4.64, 9.671, 11.883], [3.78, 9.241, 10.602], [6.619, 6.899, 5.596], [8.629, 2.408, 10.66], [10.252, 2.048, 9.984], [4.492, 6.722, 11.937], [3.594, 10.123, 8.018], [2.75, 7.057, 5.758], [7.028, 6.391, 10.87], [6.073, 4.4, 9.586], [6.727, 6.962, 13.453], [6.418, 1.572, 5.018], [9.166, 7.465, 5.164], [6.081, 8.826, 11.877], [3.431, 10.082, 6.412], [10.021, 4.987, 5.653], [7.791, 7.989, 5.878], [2.642, 0.963, 6.048], [6.151, 4.342, 5.044], [6.517, 0.387, 7.363], [2.837, 5.769, 15.877], [1.214, 7.291, 11.21], [2.772, 9.572, 9.318], [4.759, 3.495, 9.688], [9.66, 3.036, 7.574], [7.44, 5.144, 9.895], [9.029, 7.041, 8.325], [10.364, 6.546, 5.794], [6.956, 3.012, 5.588], [6.589, 1.735, 8.248], [8.534, 3.008, 5.191], [9.867, 3.431, 5.999], [8.738, 1.953, 12.165], [6.068, 7.119, 11.973], [7.341, 9.453, 5.325], [5.75, 7.404, 22.976], [8.142, 9.153, 20.968], [2.942, 0.404, 22.923], [5.421, 3.88, 17.575], [5.421, 2.154, 21.164], [9.559, 0.4, 21.454], [5.749, 0.404, 22.976], [2.893, 9.155, 20.966], [8.029, 9.36, 18.935], [8.754, 3.988, 14.936], [9.176, 5.588, 17.212], [6.238, 8.958, 14.393], [8.107, 5.45, 18.911], [6.894, 9.153, 22.553], [8.984, 7.407, 19.161], [8.196, 2.157, 18.756], [4.308, 7.404, 21.449], [4.164, 2.16, 17.374], [10.472, 0.276, 17.004], [3.182, 2.534, 13.337], [1.329, 5.897, 16.541], [5.421, 5.653, 21.164], [2.892, 2.155, 20.966], [0.5, 0.401, 22.979], [2.892, 5.657, 20.967], [9.403, 0.412, 19.292], [8.19, 3.905, 22.928], [5.387, 0.431, 17.573], [1.646, 5.651, 22.554], [5.75, 3.905, 22.977], [0.17, 9.152, 21.166], [1.286, 7.516, 18.754], [6.895, 5.653, 22.554], [1.645, 2.152, 22.554], [6.875, 3.712, 18.933], [6.894, 2.153, 22.554], [0.5, 3.902, 22.982], [2.941, 3.904, 22.922], [3.962, 7.474, 19.313], [10.488, 0.529, 15.059], [8.142, 2.155, 20.969], [2.574, 9.093, 18.824], [0.87, 3.254, 14.455], [2.942, 7.404, 22.925], [9.558, 7.402, 21.454], [4.309, 3.905, 21.45], [1.059, 8.977, 16.486], [4.0, 3.92, 19.295], [6.89, 0.602, 19.016], [2.759, 2.196, 18.81], [0.17, 5.652, 21.167], [4.132, 9.13, 13.357], [3.071, 4.302, 15.27], [9.342, 3.872, 19.376], [0.169, 2.152, 21.169], [2.604, 7.021, 12.693], [6.239, 8.973, 18.155], [1.543, 3.616, 18.168], [0.502, 7.402, 22.979], [1.647, 9.15, 22.553], [9.558, 3.901, 21.455], [5.266, 10.258, 15.651], [8.191, 7.404, 22.928], [8.191, 0.402, 22.926], [3.684, 8.943, 17.188], [5.162, 7.437, 17.52], [4.309, 0.405, 21.451], [10.302, 7.438, 17.171], [5.42, 9.155, 21.163], [1.619, 0.489, 18.249], [8.142, 5.656, 20.969], [4.028, 0.312, 19.256], [10.438, 3.932, 16.341], [9.154, 9.253, 17.268], [4.378, 3.207, 11.202], [7.143, 2.657, 14.971], [2.821, 9.172, 15.134], [2.403, 5.569, 18.858], [6.67, 2.038, 17.012], [1.507, 8.438, 13.655], [10.286, 1.868, 13.5], [0.926, 1.025, 12.247], [6.301, 5.959, 18.198], [7.741, 5.939, 15.147], [3.857, 5.712, 17.182], [7.881, 9.861, 14.373], [1.235, 6.534, 9.184], [5.824, 2.707, 13.428], [9.884, 9.003, 14.135], [9.451, 7.311, 15.347], [9.525, 2.111, 17.177]]}, "structure_after_r2SCAN": {"cell_angstrom": [10.5, 10.5, 28.0], "elements": "Si Si O O Si O Si O O O O O Si O O O Si O O O O Si O O Si O O O O O Si O O O O O O Si O O Si O O O Si O O O O O O Si O Si O O O Si O Si Si O Si Si Si Si Si O Si O Si O O O O Hf O Hf O O Hf O O Hf Hf Hf O Hf Hf O Hf O O O O O O O O Hf Hf O O O Hf Hf O Hf O O O O O Hf O O Hf Hf O O O Hf O O O O O Hf O O O Hf Hf O O O O Hf Hf Hf O O O O Yb O O Yb Yb Yb O O Mg O O Yb O O Mg O Yb O O", "tags": "1110110010101001010011110011100110001110111001110010000001111010000001102221222211111211211112222121222122122211211222111121112111222122112121211111111111111111111", "positions_angstrom": [[10.222, 8.22, 11.033], [2.118, 3.745, 13.816], [9.652, 7.419, 9.721], [8.092, 8.083, 7.486], [0.333, 3.166, 8.73], [10.228, 9.794, 10.576], [3.524, 4.917, 7.511], [3.116, 3.634, 6.567], [1.809, 8.336, 8.807], [4.098, 6.416, 5.019], [1.905, 0.392, 9.797], [0.769, 2.7, 5.59], [0.626, 0.639, 10.722], [2.774, 8.664, 5.989], [2.64, 6.227, 7.152], [7.633, 1.715, 9.521], [5.498, 5.743, 5.652], [0.666, 4.639, 9.173], [1.29, 6.825, 5.064], [4.812, 10.078, 5.583], [4.535, 0.647, 12.035], [4.419, 2.217, 12.482], [1.971, 5.135, 12.976], [8.416, 4.043, 10.553], [6.309, 0.128, 5.778], [5.06, 5.32, 7.158], [6.042, 4.307, 15.766], [6.017, 7.464, 15.728], [3.544, 4.406, 9.035], [6.863, 2.955, 7.221], [2.055, 2.389, 6.546], [5.091, 2.084, 8.842], [3.047, 7.002, 14.925], [10.346, 6.828, 7.405], [1.585, 2.335, 8.105], [8.13, 5.674, 8.499], [9.244, 8.059, 12.256], [4.404, 9.573, 11.83], [3.684, 9.147, 10.482], [6.619, 6.899, 5.596], [8.604, 2.418, 10.656], [10.236, 2.073, 9.98], [4.337, 6.637, 11.885], [3.594, 10.123, 8.018], [2.75, 7.057, 5.758], [6.903, 6.398, 10.792], [6.064, 4.332, 9.576], [6.58, 6.874, 13.373], [6.418, 1.572, 5.018], [9.166, 7.465, 5.164], [5.871, 8.771, 11.922], [3.431, 10.082, 6.412], [10.021, 4.987, 5.653], [7.791, 7.989, 5.878], [2.642, 0.963, 6.048], [6.151, 4.342, 5.044], [6.517, 0.387, 7.363], [2.575, 5.709, 15.764], [1.161, 7.387, 11.191], [2.68, 9.562, 9.24], [4.731, 3.452, 9.654], [9.66, 3.036, 7.574], [7.401, 5.134, 9.869], [9.029, 7.041, 8.325], [10.364, 6.546, 5.794], [6.956, 3.012, 5.588], [6.589, 1.735, 8.248], [8.534, 3.008, 5.191], [9.867, 3.431, 5.999], [8.705, 1.902, 12.145], [5.906, 7.045, 11.909], [7.341, 9.453, 5.325], [5.348, 7.283, 22.767], [7.741, 9.032, 20.76], [2.541, 0.282, 22.715], [5.061, 3.745, 17.366], [5.02, 2.033, 20.956], [9.158, 0.279, 21.245], [5.348, 0.283, 22.767], [2.491, 9.033, 20.758], [7.678, 9.236, 18.738], [8.538, 3.935, 14.815], [8.894, 5.485, 17.09], [5.989, 8.868, 14.298], [7.741, 5.33, 18.728], [6.492, 9.032, 22.345], [8.637, 7.296, 18.992], [7.783, 2.042, 18.548], [3.906, 7.282, 21.24], [3.81, 2.025, 17.183], [10.15, 0.186, 16.963], [3.014, 2.537, 13.24], [1.061, 5.796, 16.406], [5.02, 5.532, 20.955], [2.49, 2.033, 20.758], [0.099, 0.279, 22.771], [2.49, 5.536, 20.758], [9.03, 0.31, 19.082], [7.789, 3.783, 22.719], [5.008, 0.271, 17.426], [1.244, 5.529, 22.345], [5.348, 3.783, 22.769], [-0.231, 9.031, 20.957], [0.932, 7.315, 18.681], [6.493, 5.532, 22.346], [1.244, 2.03, 22.345], [6.498, 3.615, 18.728], [6.493, 2.031, 22.346], [0.098, 3.78, 22.773], [2.539, 3.782, 22.714], [3.586, 7.37, 19.104], [10.417, 0.356, 15.009], [7.74, 2.033, 20.761], [2.173, 8.944, 18.601], [0.703, 3.196, 14.391], [2.54, 7.283, 22.716], [9.156, 7.28, 21.246], [3.907, 3.783, 21.241], [0.876, 8.883, 16.657], [3.649, 3.785, 19.114], [6.527, 0.462, 18.833], [2.434, 2.08, 18.636], [-0.232, 5.53, 20.959], [3.757, 8.949, 13.216], [2.911, 4.258, 15.162], [8.948, 3.727, 19.177], [-0.232, 2.03, 20.96], [2.462, 7.042, 12.708], [5.912, 8.849, 17.981], [1.206, 3.478, 17.97], [0.1, 7.28, 22.77], [1.245, 9.029, 22.344], [9.156, 3.78, 21.246], [4.911, 10.144, 15.451], [7.79, 7.282, 22.72], [7.79, 0.281, 22.718], [3.439, 8.956, 17.07], [4.829, 7.334, 17.331], [3.908, 0.284, 21.242], [9.99, 7.323, 17.112], [5.019, 9.033, 20.955], [1.252, 0.425, 18.191], [7.74, 5.534, 20.76], [3.671, 0.216, 19.085], [10.164, 3.845, 16.231], [8.868, 9.133, 17.108], [4.313, 3.112, 11.145], [7.002, 2.522, 14.908], [2.51, 9.223, 15.069], [2.067, 5.429, 18.678], [6.3, 1.9, 16.871], [1.225, 8.344, 13.701], [10.227, 1.751, 13.458], [0.925, 1.012, 12.206], [5.982, 5.907, 18.042], [7.512, 5.838, 15.054], [3.573, 5.596, 17.078], [7.615, 9.796, 14.379], [1.193, 6.554, 9.154], [5.681, 2.552, 13.376], [9.611, 8.903, 14.081], [9.225, 7.21, 15.258], [9.116, 1.981, 16.943]]}, "run_times": ["melt and quench of 2 cells with the learned potential PET-MAD, 64 runs (163 atoms): 2,110 to 5,695 s each on 4 vCPUs (AMD EPYC, Intel Xeon).", "r²SCAN relaxation in VASP, 128 runs (163 atoms): 940 to 15,876 s each on 16 vCPUs (AMD EPYC, Intel Xeon).", "HSE06 single point in VASP, 4 runs (163 atoms): 1,570 to 2,206 s each on 16 vCPUs (AMD EPYC)."]}